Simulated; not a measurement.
{"step": "CHOH* → HCO* + H*", "face": "TaSi₂(10-12)", "about": "Part of a network of reactions for the thermal atomic layer deposition of TaSi2 on itself. The slab was cut from the crystal at rev-vdW-DF2's lattice (a = 4.800, c = 6.586 Å), and is 7.6 Å thick, with its lowest 52% of atoms held and Si outermost. In rev-vdW-DF2 it had the lowest surface energy of 24 endings of 6 low-index faces that aren't polar, each in its smallest cell, at chemical potentials midway between those of the film's equilibria with its two neighbouring solids. In rev-vdW-DF2's tests of this slab with Cl, CO and an adatom, a finer k-mesh than the energies' moved an energy of adsorption by up to 0.009 eV (0.6%), a wider cell (where the site was the same) by 0.01 eV (0.7%), and more held layers by 0.06 eV (3.8%), where the percentages are of those energies' mean size.", "method": "Plane-wave PAW DFT in our DFT code. rev-vdW-DF2 made the structures and vibrations, from starts that learned potentials proposed, and r²SCAN+rVV10, optB88-vdW and RPBE are single points on those structures. optB88-vdW is close kin to rev-vdW-DF2, so their agreement shows little, and RPBE has no dispersion, so it binds large fragments too weakly. A star marks what is adsorbed. Each fragment is alone in its cell on a clean face, where a film that grows is crowded and rough. Energies are electronic, with no zero-point energy unless they say so. The slab is Ta27Si60, with its lowest 45 atoms held, in a cell of 1.53 nm² by 22.5 Å, with a dipole correction. Its k-mesh is 2×2 shifted for structures and 3×3 shifted for energies, which are extrapolated from a Gaussian smearing of 0.2 eV. Each energy had a search for lower electronic states. rev-vdW-DF2's also tested for a magnet, and the other methods have spin only where it found one. Wavenumbers are with the slab held still, so by the reduced mass the stretch of a bond to one of its atoms is too low, by up to about half where that atom is much the lighter. Reactants and products are each at their lowest found, and apart, from runs that aren't among those timed here. Atoms count as bonded within 1.22 times the sum of their covalent radii plus 0.1 Å, and hollows of different stacking aren't told apart.", "search": "The learned potential PET-MAD began 18 scans and 40 guesses with the bonds half made, and refined the lowest, which it also tried at 24 other places. Another learned potential climbed from 32 copies of the lowest tops. DFT tried 2 of the lowest paths, and a lower one may exist. Moves between sites and conformers are taken to be faster than the step. One calculator jumped between all these structures, which is the likely cause of any warning on its trajectory's energy.", "known_errors": ["Against 15 barriers of small molecules on Ru, Rh, Ir and NiAl, derived from measurements (three are those of functionals that match molecular beams, one of them RPBE), the mean absolute error was 0.41 eV (46% of the mean size) in rev-vdW-DF2, 0.50 (55%) in r²SCAN+rVV10, 0.35 (39%) in optB88-vdW and 0.16 (18%) in RPBE. On average rev-vdW-DF2 put the 7 from the gas 0.56 eV (77%) too low, the 5 splittings on the surface 0.29 eV (31%) too low and the 3 recombinations 0.28 eV (22%) too high. In rev-vdW-DF2, 29 differences between them of over 0.2 eV (0.87 on average) were 58% off, and 86% had the right sign. So rev-vdW-DF2 missed our pass mark (0.2 eV and 25%, with differences under 50% off and 85% right in sign). RPBE met it. Trends between faces are barely tested. No measured case had a halogen, a precursor or a large ligand, or was on Mo or a silicide.", "A random 162 steps were searched again on PET-MAD alone, about three times as hard and from another seed. In rev-vdW-DF2 its top was over 0.1 eV lower (about 14% of a typical barrier) in 24, and that much higher in 11. Only 10 of the lower ones were converged saddles that lead to the products, and those were at most 0.5 eV lower.", "As a test of the program alone, VASP made r²SCAN+rVV10 single points on the same structures for 1099 steps of smaller fragments without spin. Its barriers differed from our DFT code's by a mean 0.004 eV (0.6% of their mean size), and by at most 0.03."], "outcome": "The top is a saddle that was converged on DFT's forces, with a negative curvature along its mode. DFT relaxations from its two sides gave the structures before and after it. Those could stop at 0.05 eV/Å, so either may be a shelf and no true minimum.", "top_above_the_reactants_eV": {"rev-vdW-DF2": 0.46, "r²SCAN+rVV10": 0.55, "optB88-vdW": 0.48, "RPBE": 0.5, "range": "0.09 eV, 18% of their mean size (0.09 eV without RPBE)"}, "reaction_energy_eV": {"rev-vdW-DF2": -0.63, "r²SCAN+rVV10": -0.67, "optB88-vdW": -0.6, "RPBE": -0.52, "range": "0.15 eV, 25% of their mean size (0.07 eV without RPBE)", "signs": "agree"}, "rates": {"about": "By transition-state theory, at kT/h over the highest in free energy of the top and the two sides, with no tunnelling, diffusion or count of equivalent paths. Where two fragments meet, a constant is per site, and is to be multiplied by both coverages. The adsorbate's atoms vibrate harmonically on a rigid slab, with imaginary modes and those under 50 cm⁻¹ raised to that, which understates the entropy of what is loosely bound.", "°C": [200, 300, 400], "forward": {"rev-vdW-DF2_zero_point_change_to_the_top_eV": -0.19, "rev-vdW-DF2_prefactor_over_the_top_at_300_°C_per_s": "6.7e+12", "log10_rate_constant_per_s": {"rev-vdW-DF2": [9.8, 10.4, 10.8], "r²SCAN+rVV10": [8.9, 9.6, 10.1], "optB88-vdW": [9.7, 10.3, 10.7], "RPBE": [9.4, 10.0, 10.5], "range": [0.9, 0.8, 0.7], "range_without_RPBE": [0.9, 0.8, 0.7]}}, "backward": {"rev-vdW-DF2_zero_point_change_to_the_top_eV": -0.07, "rev-vdW-DF2_prefactor_over_the_top_at_300_°C_per_s": "1.4e+13", "log10_rate_constant_per_s": {"rev-vdW-DF2": [2.1, 4.1, 5.5], "r²SCAN+rVV10": [0.8, 3.0, 4.5], "optB88-vdW": [2.3, 4.3, 5.6], "RPBE": [2.9, 4.8, 6.1], "range": [2.1, 1.8, 1.6], "range_without_RPBE": [1.5, 1.3, 1.1]}}}, "in_rev-vdW-DF2": {"apart": {"CHOH*": "C to 1 Si and 2 Ta; O to 1 Ta", "HCO*": "C to 1 Si and 1 Ta; O to 1 Si and 1 Ta", "H*": "H to 1 Si and 1 Ta"}, "along_the_path": {"before": {"eV_against_the_top_on_the_structures_mesh": -0.47, "parting_O3–H4_Å": 1.0, "bonded": "C to 1 Si and 2 Ta; O to 1 Ta"}, "top": {"eV_against_the_top_on_the_structures_mesh": 0.0, "parting_O3–H4_Å": 1.37, "bonded": "C to 1 Si and 2 Ta; O to 1 Ta; H to 1 Si"}, "after": {"eV_against_the_top_on_the_structures_mesh": -1.02, "parting_O3–H4_Å": 2.81, "bonded": "C to 1 Si and 2 Ta; O to 1 Ta; H to 1 Si and 1 Ta"}}, "at_the_top": {"bonds_to_the_slab_Å": {"C1–Si(s)": [1.91], "C1–Ta(s)": [2.47, 2.53], "O3–Ta(s)": [2.07], "H4–Si(s)": [1.85]}, "own_bonds_Å": {"C1–H2": 1.1, "C1–O3": 1.42}, "bader_charge_e": -1.42, "bader_charges_e": {"C1": -0.56, "H2": 0.05, "O3": -1.02, "H4": 0.11}, "work_function_eV": {"clean": 4.94, "with_it": 4.82}, "d_band_centre_of_the_bonded_atoms_when_clean_eV": 0.59, "largest_move_of_a_slab_atom_Å": 1.09, "wavenumbers_cm-1": "1346i 247 285 322 472 510 745 802 899 974 1214 2961", "structure_Å": "C1 0.00 0.00 0.40; H2 -0.17 0.72 1.21; O3 1.21 -0.71 0.63; H4 1.33 -2.07 0.64; Ta(s) -0.99 1.25 -1.56; Ta(s) 1.97 0.14 -1.10; Si(s) -1.42 -1.16 -0.11; Si(s) 1.02 -3.78 0.01"}}, "notes_on_the_results": {"doubts": ["CHOH* moves an atom of the slab by 1.13 Å, so it doesn't simply lie on the face as that was cut.", "The top moves an atom of the slab by 1.09 Å, so it doesn't simply lie on the face as that was cut."]}, "run_times": ["a search for a fragment's poses with the learned potential PET-MAD (91 atoms): 217 s on 16 vCPUs (Intel Xeon).", "a search for a step's saddles with the learned potential PET-MAD (91 atoms): 690 s on 16 vCPUs (AMD EPYC).", "rev-vdW-DF2 search for a saddle and its ends in our DFT code, with the learned potential PET-MAD choosing the steps (91 atoms): 599 s on 16 vCPUs (AMD EPYC).", "rev-vdW-DF2 relaxation of a slab in our DFT code (87 atoms): 36 s on 16 vCPUs (AMD EPYC).", "rev-vdW-DF2 single point on a slab in our DFT code, with a search for lower electronic states, 3 runs (87 to 91 atoms): 24 to 294 s each on 16 vCPUs (AMD EPYC).", "r²SCAN+rVV10 single point on a slab in our DFT code, with a search for lower electronic states, 2 runs (87 to 91 atoms): 109 to 259 s each on 16 vCPUs (AMD EPYC).", "optB88-vdW single point on a slab in our DFT code, with a search for lower electronic states, 2 runs (87 to 91 atoms): 45 to 61 s each on 16 vCPUs (AMD EPYC).", "RPBE single point on a slab in our DFT code, with a search for lower electronic states, 2 runs (87 to 91 atoms): 39 to 69 s each on 16 vCPUs (AMD EPYC).", "searches for saddles and their ends with a learned potential, and not DFT (91 atoms): 5 s on one shared H100.", "rev-vdW-DF2 force constants of an adsorbate by finite differences in our DFT code (91 atoms): 903 s on 16 vCPUs (Intel Xeon)."]}